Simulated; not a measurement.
{"formula": "ZrGe2", "space_group": "Cmcm", "property": "surface energy and work function", "of": {"face": "(0 0 1)", "termination": "ZrGe2, with ZrGe2 at 1.89 Å beneath it as cut"}, "method": {"name": "r²SCAN on a slab", "program": "dft", "known_error": "In our r²SCAN tests, work functions were 0.2 eV too low on average and up to 0.7 (37 faces of 16 crystals), and five elements' mean surface energies within 21% of measurement; compounds' are untested."}, "notes": ["The surface stress is rough: in our test on one face of a metal, it went from 0.8 to 1.9 N/m with the mesh and the thickness.", "The cut breaks 20.6 Zr–Ge (2.78 to 2.89 Å), 10.3 Ge–Ge (2.57 to 2.68 Å) and 3.4 Zr–Zr (3.74 Å) bonds per nm², for the two new faces together.", "The slab is bare and stoichiometric. A learned potential (PET-OMat) chose its cut and starting positions, from which r²SCAN relaxed it. A reconstruction may have been missed, and no other thickness was tried."], "structure": {"cell": {"a": 3.815, "b": 15.235, "c": 3.77}, "sites": [["Zr", "4c", 0, 0.1062, 0.25], ["Ge", "4c", 0, 0.4425, 0.25], ["Ge", "4c", 0, 0.7496, 0.25]], "relaxed_in": "r²SCAN", "starting_structure": "a measured one from the Crystallography Open Database", "slab": {"atoms": 24, "thickness_A": 15.1, "surface_cell": {"a": 3.81, "b": 7.85, "gamma": 75.9}}}, "values": {"surface_energy_J_per_m2": 1.21, "work_function_eV": 4.25, "tensile_surface_stress_averaged_over_directions_N_per_m": 2.0, "outer_atoms_move_out_from_slab_middle_A": {"Zr": -0.14, "Ge": {"least": 0.0, "greatest": 0.11}}}, "ground_state": {"method": "r²SCAN", "program": "dft", "energy_above_hull_meV_per_atom": 0, "magnetic_order": "none"}, "notes_on_the_results": {"notes": ["Another cut of this face gives 1.26 J/m²."]}, "run_times": {"this_property": ["The learned potential PET-OMat, screening and relaxations of candidate slabs, 3 runs (at most 112 atoms): from 22 s (1 face) to 2.5 min (13 faces) on 16 vCPUs (AMD EPYC), summing to 3.6 min.", "r²SCAN relaxation in a fixed cell, 4 runs (cell with vacuum): from 62 s (12 atoms, 100 k-points, 3 steps) to 8.8 min (48 atoms, 30 k-points, 5 steps) on 16 vCPUs (AMD EPYC), summing to 14 min.", "r²SCAN single point, 8 runs: from 9 s (12 atoms, 225 k-points, cell with vacuum) to 3.2 min (48 atoms, 60 k-points, cell with vacuum) on 16 vCPUs (AMD EPYC), summing to 6.2 min.", "Together these used 6.4 vCPU-hours.", "These runs were for 4 cuts of its faces together."]}}